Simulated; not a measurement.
{"formula": "ScNi5Sb", "space_group": "P4/mmm", "property": "band gap", "method": {"name": "HSE06, without phonons or spin–orbit coupling, but for the values that name the coupling", "program": "dft", "known_error": "In our tests HSE06 closed several narrow gaps, of up to 0.3 eV, and an optical one of 0.75 eV. A zero can also be false where the real crystal has a lower symmetry."}, "values": {"band_gap_eV": 0.0, "band_gap_with_spin_orbit_eV": 0.0}, "structure": {"cell": {"a": 3.694, "c": 7.072}, "sites": [["Sc", "1a", 0, 0, 0], ["Ni", "1c", 0.5, 0.5, 0], ["Ni", "4i", 0, 0.5, 0.2571], ["Sb", "1d", 0.5, 0.5, 0.5]], "relaxed_in": "r²SCAN", "starting_structure": "a guess, made by putting other elements into a known structure and scaling its cell"}, "ground_state": {"method": "r²SCAN", "program": "dft", "energy_above_hull_meV_per_atom": 209, "band_gap_eV": 0.0, "band_gap_with_spin_orbit_eV": 0.0, "magnetic_order": "none"}, "notes_on_the_results": {"notes": ["When HSE06 is made self-consistent with spin–orbit coupling, there is still no gap."]}, "run_times": {"this_property": ["HSE06 single point with band energies (7 atoms, 144 k-points, bands at 5 k-points): 14 s on 16 vCPUs (AMD EPYC).", "r²SCAN+SOC single point with band energies (7 atoms, 294 k-points, with a search for the band edges over many further k-points): 15 s on 16 vCPUs (AMD EPYC).", "HSE06+SOC single point with band energies (7 atoms, 144 k-points, bands at 2 k-points): 90 s on 16 vCPUs (AMD EPYC).", "Together these used 32 vCPU-minutes."]}}